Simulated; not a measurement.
{"formula": "HfZn3", "space_group": "Cmcm", "property": "orbital make-up of the electronic states", "method": {"name": "r²SCAN, with Löwdin's projections of the states", "program": "our DFT code", "known_error": "In our tests on 61 crystals, our DFT code and VASP agreed within 0.05 eV on a centre and 1 point on a share nine times in ten, but another choice of orbitals often changes a share by 10 to 60% of itself, and typically moves a centre by 0.1 eV, or by 0.3 for an early metal's d and 0.7 for a metal's p."}, "notes": ["Our DFT code projects the states on free atoms' orbitals, made orthogonal by Löwdin's method, and our own script averages over energy, so counts and shares are approximate.", "A shell's centre is the mean energy of the middle 80% of its filled states, over all its element's atoms, and its marks are the means around their 10% and 90% points. Its count includes its share of the bonds, so a formally empty shell has one too.", "In our tests against measurement (in arXiv:1505.05245 and arXiv:2007.11150), r²SCAN put the d states of Zn and Cd 1.6 to 3.2 eV too high.", "Energies are from the Fermi level, and states are counted down to −17 eV. A shell may have gaps between its marks, so its centre is a mean and needn't be a level. Weight in a distant band can pull a mark far out, and the centre too.", "Densities of states are of both spins, and are converged to about 5%, except beside narrow peaks and in dips. Those at the Fermi level are averaged over about 0.1 eV, so beside a steep edge they take in its tail.", "The rest of the states lies in shells that aren't named, such as most elements' outer s, or in no orbital, as between the atoms. Most metals' empty p shells aren't projected on, so their neighbours' counts and shares take in part of that weight.", "These states are calculated without spin–orbit coupling, which would split Hf 5d."], "structure": {"cell": {"a": 6.081, "b": 9.642, "c": 4.284}, "sites": [["Hf", "4c", 0, 0.1423, 0.25], ["Zn", "4c", 0, 0.6718, 0.25], ["Zn", "8g", 0.2147, 0.4108, 0.25]], "relaxed_in": "r²SCAN", "starting_structure": "a calculated one from the Open Quantum Materials Database"}, "values": {"filled_shells": {"Hf 5d": {"electrons_per_atom": 4.0, "centre_eV": -2.23, "lower_mark_eV": -6.3, "upper_mark_eV": -0.4}, "Zn 3d": {"electrons_per_atom": 9.9, "centre_eV": -7.63, "lower_mark_eV": -8.2, "upper_mark_eV": -7.1}}, "states_at_the_fermi_level_per_eV_per_atom": 0.34, "mean_states_per_eV_per_atom_in_ranges_from_the_fermi_level": {"−1.5 to 0 eV": 0.44, "−0.3 to 0 eV": 0.33, "0 to 0.3 eV": 0.34, "0 to 1.5 eV": 0.35}, "shares_at_the_fermi_level_percent": {"Hf 5d": 62, "Zn 3d": 3, "the rest": 35}, "states_at_the_fermi_level_per_eV_per_atom_of_its_element": {"Hf 5d": 0.85, "Zn 3d": 0.012}}, "ground_state": {"method": "r²SCAN", "program": "our DFT code", "energy_above_hull_meV_per_atom": 5, "magnetic_order": "none"}, "notes_on_the_results": {"notes": ["Within 1.5 eV of the Fermi level the density of states, per eV and atom and averaged over about 0.1 eV, is highest (0.57) at −1.00 eV. It stays above half of that from −2.68 to +1.38 eV, which reaches beyond those 1.5 eV. Within 1.5 eV of the Fermi level it is lowest (0.27) at +1.40 eV."]}, "run_times": {"this_property": ["Our DFT code, r²SCAN single point with density of states (8 atoms, 392 k-points, 2,535-point k-mesh for the density of states): 19 s on 16 vCPUs (AMD EPYC)."]}}